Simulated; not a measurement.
{"formula": "Er(NO3)3", "space_group": "P2_1/c", "property": "band gap under pressure", "method": {"name": "r²SCAN+rVV10, from cells of slightly less and more volume with the shape and atoms relaxed, at 0 K", "program": "our DFT code", "known_error": "In our tests of r²SCAN on nine mostly stiff crystals without moments, the gap's dE/d ln V was on average 1.0 eV from the measured one and its dE/dP 7 meV per GPa, though a soft crystal's error per GPa can be many times that; none of those tests used our PAW files with 4f in the core."}, "notes": ["Its molecules, chains or layers are only weakly bound to one another, so the modulus, and any slope per GPa, is rough.", "With 4f held in the core, the band edges are those of the other electrons, and the real crystal may have a 4f level between them.", "The remaining notes are on the crystal's structure and ground state.", "Er is calculated as trivalent, with its 4f electrons held in the core, so their moment and levels are left out. Its PAW file is pslibrary's, regenerated with an added f projector that was set by agreement with VASP.", "The gap in r²SCAN+rVV10 is usually too narrow, but the 4f levels that are left out, above all Pr's and Tb's, can really lie inside a wide gap, and make the real one narrower still."], "caution": "Some of these results are doubtful; see the notes after them.", "values": {"gap_slope_with_pressure_meV_per_GPa": 4.2, "gap_slope_with_log_volume_eV": -0.11, "least_direct_gap_slope_with_log_volume_eV": -0.11, "hydrostatic_bulk_modulus_GPa": 26.4}, "structure": {"cell": {"a": 10.832, "b": 6.034, "c": 9.461, "beta": 92.92}, "sites": [["Er", "4e", 0.2368, 0.1787, 0.211], ["N", "4e", 0.0089, 0.1117, 0.6728], ["N", "4e", 0.2881, 0.7301, 0.1957], ["N", "4e", 0.3841, 0.2153, 0.9698], ["O", "4e", 0.0489, 0.2394, 0.5812], ["O", "4e", 0.0798, 0.0686, 0.779], ["O", "4e", 0.0965, 0.5331, 0.8413], ["O", "4e", 0.2206, 0.6768, 0.6012], ["O", "4e", 0.2648, 0.2328, 0.9553], ["O", "4e", 0.3136, 0.5302, 0.1882], ["O", "4e", 0.3307, 0.6548, 0.7966], ["O", "4e", 0.4265, 0.1533, 0.0875], ["O", "4e", 0.445, 0.2384, 0.369]], "relaxed_in": "r²SCAN+rVV10", "starting_structure": "a calculated one from the Materials Project"}, "ground_state": {"method": "r²SCAN+rVV10", "program": "our DFT code", "energy_above_hull_meV_per_atom": 0, "band_gap_eV": 3.9, "magnetic_order_without_4f_moments": "none"}, "notes_on_the_results": {"notes": ["With 2% less and more volume (steps of 0.02 in ln V), and the shape and atoms relaxed, the pressure changes by +0.56 and −0.50 GPa, which is a bulk modulus of 26.4 GPa. Each 1% of volume changes a by 0.35%, b by 0.17% and c by 0.45%, and the angles too.", "The r²SCAN+rVV10 gap changes by +4 meV when squeezed and by −1 meV when stretched, so dE/d ln V is −0.11 eV and dE/dP is 4.2 meV per GPa. The two sides differ, so that slope is rough.", "The gap stays direct, so the least direct gap has nearly the same slope.", "A slope of under 1 eV in the volume is within the method's error, so even its sign is unsure."]}, "run_times": {"this_property": ["Our DFT code, r²SCAN+rVV10 relaxation in a fixed cell, 9 runs (52 atoms, 72 k-points): from 50 s (6 steps) to 2.8 min (8 steps) on 16 vCPUs, summing to 14 min.", "Our DFT code, r²SCAN+rVV10 single point with band energies, 3 runs (52 atoms, 18 k-points, bands at 26 k-points): 11 s each on 16 vCPUs (AMD EPYC), summing to 33 s.", "Together these used 3.9 vCPU-hours."]}}